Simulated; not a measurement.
{"formula": "TeO3", "space_group": "R-3c", "property": "infrared spectrum", "method": {"name": "r²SCAN, from the harmonic vibrations at Γ and the Born charges", "program": "dft", "known_error": "In our tests of r²SCAN on 200 measured infrared and Raman lines of 41 crystals, half of the frequencies were within 1.6% and nine in ten within 7%, soft ones worst, but no intensity was compared with a measurement."}, "notes": ["By symmetry, the optical modes are A1g + 3Eg, seen in Raman spectra alone; 2A2u + 4Eu, seen in infrared spectra alone; and 2A1u + 2A2g, seen in neither.", "The lines are at their harmonic, transverse frequencies. Stability away from Γ wasn't calculated. Only some are described one by one, mostly the strongest. Intensities are areas, averaged over directions and for a mole of the formula as it's written. A relative one has the largest as 100, and is null where symmetry forbids the line. Brackets give the direction of the field that is absorbed. Only the main shares of the kinetic energy are given. A line with no motion named may still stretch bonds.", "The values leave out spin–orbit coupling.", "The remaining notes are on the crystal's structure and ground state.", "The gap in r²SCAN is typically 20 to 30% too narrow, by our tests."], "structure": {"cell": {"a": 4.945, "c": 13.079}, "sites": [["Te", "6b", 0, 0, 0], ["O", "18e", 0.3644, 0, 0.25]], "relaxed_in": "r²SCAN", "starting_structure": "a measured one from the Crystallography Open Database"}, "values": {"infrared_active_lines": 6, "strongest_line_cm-1": 762, "its_intensity_km_per_mol": 1157, "total_intensity_km_per_mol": 3524, "highest_polar_longitudinal_frequency_cm-1": 873, "lines": [{"frequency_cm-1": 227, "symmetry": "Eu (⊥ c)", "relative_intensity": 23, "raman_active": false, "kinetic_energy": "O 88%"}, {"frequency_cm-1": 252, "symmetry": "A2u (∥ c)", "relative_intensity": 40, "raman_active": false, "kinetic_energy": "O 79%, Te 21%"}, {"frequency_cm-1": 268, "symmetry": "Eu (⊥ c)", "relative_intensity": 19, "raman_active": false, "kinetic_energy": "Te 70%, O 30%"}, {"frequency_cm-1": 431, "symmetry": "Eu (⊥ c)", "relative_intensity": 49, "raman_active": false, "kinetic_energy": "O 60%, Te 40%"}, {"frequency_cm-1": 723, "symmetry": "A2u (∥ c)", "relative_intensity": 74, "raman_active": false, "kinetic_energy": "O 93%", "motion": "stretches Te–O"}, {"frequency_cm-1": 762, "symmetry": "Eu (⊥ c)", "relative_intensity": 100, "raman_active": false, "kinetic_energy": "O 95%", "motion": "stretches Te–O"}, {"frequency_cm-1": 847, "symmetry": "A2g", "relative_intensity": null, "raman_active": false, "kinetic_energy": "O 100%", "motion": "stretches Te–O"}], "all_absorbing_lines_cm-1": [227, 252, 268, 431, 723, 762], "their_relative_intensities": [23, 40, 19, 49, 74, 100]}, "ground_state": {"method": "r²SCAN", "program": "dft", "energy_above_hull_meV_per_atom": 0, "magnetic_order": "none"}, "notes_on_the_results": {"notes": ["The Born charges, as means over directions and each element's atoms, are 5.91 for Te and −1.97 for O."]}, "run_times": {"this_property": ["r²SCAN DFPT Γ-point phonons, permittivity and Born charges with their ground state (8 atoms, 196 k-points, 256-point k-mesh for the field's response in a reduced basis): 3.5 min on 16 vCPUs (Intel Xeon)."]}}